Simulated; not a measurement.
{"formula": "Co5Ni", "space_group": "Amm2", "property": "relaxed structure and formation energy", "method": {"name": "r²SCAN", "program": "dft", "known_error": "On magnetic metals in our tests, it missed measured formation enthalpies by 0.08 eV per atom and volumes by 2% on average. Its competing phases and elements may have used one too. Put on one zero, their energies agreed within 0.13 meV per atom in nine of ten, but about one magnetic run in fifty ended in another state."}, "notes": ["A learned potential took the relaxation's first steps, and DFT finished it. No distortion of lower symmetry was looked for, except any that an order of spins or orbitals brings, so the crystal may be unstable against one.", "The hull is built from a list of measured and predicted phases of these elements, in the same method. Most of those were relaxed by a learned potential and then loosely by DFT, which in a few left the potential's cell as it was.", "In our tests the cohesive energies of 22 transition metals missed by 0.4 eV per atom on average, and a compound carries its elements' errors in proportion.", "The states at the Fermi level are averaged over about 0.1 eV.", "A label such as Co1 counts that element's sites, in the structure's order.", "The formation energy is relative to ferromagnetic fcc Co (lower in r²SCAN than its usual form) and ferromagnetic fcc Ni.", "r²SCAN puts the magnetic metals Cr, Fe and Co too low in energy beside many of their compounds, so one that has been made can seem unstable, most of all where that element is among its competing phases. In our tests, the formation energies of CoSb, Co₂P, Zr₂Co, HfCo₂, FeGe, FeSi and Cr₃Si lay about 0.1 to 0.2 eV per atom above measured ones, but those of Pt's alloys with Cr or Fe (CrPt₃, FePt, FePt₃ and Fe₃Pt) lay about as far below.", "r²SCAN can give a metal moments that are too large, or that the real one lacks, and can choose the wrong order."], "structure": {"cell": {"a": 3.997, "b": 2.463, "c": 12.93}, "sites": [["Co", "2a", 0, 0, 0], ["Co", "2a", 0, 0, 0.3326], ["Co", "2a", 0, 0, 0.6658], ["Co", "2b", 0.5, 0, 0.1098], ["Co", "2b", 0.5, 0, 0.4421], ["Ni", "2b", 0.5, 0, 0.7767]], "relaxed_in": "r²SCAN", "before_relaxation": {"source": "a calculated one from the Alexandria database", "space_group": "Amm2", "cell": {"a": 4.029, "b": 2.482, "c": 13.001}, "sites": [["Co", "2a", 0, 0, 0], ["Co", "2a", 0, 0, 0.3331], ["Co", "2a", 0, 0, 0.6659], ["Co", "2b", 0.5, 0, 0.1091], ["Co", "2b", 0.5, 0, 0.4431], ["Ni", "2b", 0.5, 0, 0.777]]}}, "values": {"formation_energy_eV_per_atom": 0.011, "energy_above_hull_meV_per_atom": 25, "cohesive_energy_eV_per_atom": 4.7, "band_gap_eV": 0.0, "states_at_fermi_level_per_eV_per_atom": 0.77, "unenhanced_sommerfeld_coefficient_mJ_per_K2_per_mol_of_atoms": 1.83, "density_g_per_cm3": 9.22, "volume_Å3_per_atom": 10.61, "magnetic_order": "ferromagnetic", "kind_of_order_is_decided_in_this_method": true, "net_moment_μB_per_formula_unit": 9.54, "dimensions_of_bonding": 3, "is_polar": true, "nearest_neighbours_Å": {"Co–Co": 2.45, "Co–Ni": 2.46}, "neighbours": {"Co1": "12 Co at 2.45 to 2.49 Å [anticuboctahedron]", "Co2": "8 Co at 2.45 to 2.49 Å and 4 Ni at 2.46 Å [anticuboctahedron]", "Co3": "10 Co (6 at 2.46, 2 at 2.47 and 2 at 2.48 Å) and 2 Ni at 2.46 Å [anticuboctahedron]", "Co4": "10 Co (2 at 2.45, 6 at 2.46 and 2 at 2.49 Å) and 2 Ni at 2.48 Å [anticuboctahedron]", "Co5": "10 Co (2 at 2.45, 6 at 2.46 and 2 at 2.49 Å) and 2 Ni at 2.47 Å [anticuboctahedron]", "Ni": "10 Co (6 at 2.46, 2 at 2.47 and 2 at 2.48 Å) and 2 Ni at 2.46 Å [anticuboctahedron]"}, "lowest_mixture_of_other_formulas": [{"formula": "Co3Ni", "space_group": "P6_3/mmc", "share_of_atoms": 0.667, "formation_energy_eV_per_atom": -0.021, "structure_is_from": "the Materials Project"}, {"formula": "Co", "share_of_atoms": 0.333}], "energy_above_that_mixture_meV_per_atom": 25}, "notes_on_the_results": {"notes": ["Another structure of this formula, one from Alexandria in space group P-62m, lies 3 meV per atom below the crystal, which counts as a tie, and has nearly the same volume."]}, "run_times": {"relaxation_and_ground_state": ["The learned potential PET-OMat, first guess at the structure, which DFT may not use (6 atoms): 8 s on 4 vCPUs (Intel Xeon).", "r²SCAN single point, 10 runs (6 atoms): from 12 s (162 k-points, spin-polarised) to 65 s (1,440 k-points, spin-polarised) on 4 vCPUs (AMD EPYC), summing to 5.7 min.", "r²SCAN single point, 16 runs (12 atoms, spin-polarised): from 13 s (432 k-points, light settings) to 27 s (400 k-points, light settings) on 16 vCPUs (AMD EPYC), summing to 5.0 min.", "r²SCAN relaxation, 6 runs (spin-polarised): from 23 s (6 atoms, 630 k-points, 5 steps) to 36 s (12 atoms, 672 k-points, 4 steps) on 16 vCPUs (AMD EPYC), summing to 3.1 min.", "r²SCAN single point, with its SCF unconverged, 11 runs (6 atoms, 864 k-points, spin-polarised, light settings): 4.9 to 8.0 min each on 4 vCPUs (AMD EPYC), summing to 64 min.", "r²SCAN single point, 20 runs (spin-polarised, light settings): from 28 s to 3.7 min (both of those: 12 atoms, 432 k-points) on 16 vCPUs (AMD EPYC), summing to 29 min.", "r²SCAN single point, 3 runs (6 atoms, 864 k-points, spin-polarised, light settings): 77 s to 2.0 min each on 4 vCPUs (AMD EPYC), summing to 5.2 min.", "r²SCAN relaxation, with its SCF unconverged (6 atoms, 675 k-points, spin-polarised): 79 s on 16 vCPUs (AMD EPYC).", "r²SCAN relaxation (6 atoms, 675 k-points, spin-polarised, 4 steps): 3.1 min on 16 vCPUs (AMD EPYC).", "r²SCAN single point with band energies (6 atoms, 1,440 k-points, bands at 561 k-points, spin-polarised): 28 s on 16 vCPUs (AMD EPYC).", "Together these used 16 vCPU-hours."]}}